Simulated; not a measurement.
{"formula": "HfN", "space_group": "Fm-3m", "property": "the elastic constants, and the bulk, shear and Young's moduli", "method": {"name": "small strains, starting from the crystal as relaxed in r²SCAN", "program": "our DFT code", "run_in": "r²SCAN", "as_run": ["Our DFT code strained the relaxed crystal, in r²SCAN."], "in_general": "The cell is strained slightly along each independent direction, its atoms are relaxed, and the elastic constants are read from the stresses, in the ground state's own method and magnetic order. The moduli are Hill's means for a dense polycrystal at 0 K. They say how a perfect crystal gives at first, and nothing of when it yields or breaks. Our DFT code, VASP or ABINIT gives the forces and stresses, and our own scripts fit the constants to them. Outside our DFT code they also relax the atoms, and they correct VASP's stress for its cutoff."}, "notes": ["Our DFT code strained the relaxed crystal, in r²SCAN."], "values": {"bulk_modulus_in_GPa": 284, "shear_modulus_in_GPa": 164, "Young's_modulus_in_GPa": 413}, "structure": {"cell": {"a": 4.525}, "sites": [["Hf", "4a", 0, 0, 0], ["N", "4b", 0.5, 0.5, 0.5]], "relaxed_in": "r²SCAN", "starting_structure": "a measured one from the Crystallography Open Database"}, "notes_on_the_results": {"notes": ["Elastic constants in GPa (atoms relaxed under strains of about 2%): C₁₁ = 610, C₁₂ = 120, C₄₄ = 125.", "A polycrystal, by Hill's mean: bulk modulus 284 GPa, shear modulus 164 GPa, Young's modulus 413 GPa, Poisson's ratio 0.26."]}, "run_times": {"this_calculation": ["Our DFT code, r²SCAN relaxation in a fixed cell for the elastic constants, 2 runs (2 atoms, 26×26×26 k-mesh, 1 step): 12 to 37 s each on 16 vCPUs (Intel Xeon)."]}}